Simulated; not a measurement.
{"formula": "Hf5Ru6In", "space_group": "Immm", "property": "optical response and colour of a metal", "method": {"name": "r²SCAN", "program": "dft", "known_error": "In our tests on 21 metals, its reflectance near 633 nm missed the measured one by 4 percentage points in the median, but by 19 to 28 in copper, TiN and AuAl₂, and in an earlier test by 38 in VN."}, "notes": ["The spectrum is that of independent particles, without local fields or spin–orbit coupling. The free electrons' damping isn't calculated, but taken as 0.1 eV. The transitions between bands are smeared by 0.1 eV, and their lifetimes, which would smooth peaks and dips, are left out.", "A reflectance is a flat surface's at normal incidence, and the colour is that of its mirror reflection in daylight. They and ε are means over polarisations. The film is free-standing and has that mean ε, and the sunlight is AM1.5G. The sphere is far smaller than the wavelength, and a value for a range is a mean over photon energy. The dip is the lowest clear local minimum from 390 to 750 nm, and its place is only rough.", "The lowest plasmon is taken as the first energy at which ε₁ rises through zero with an ε₂ under 2, or under 5 if that zero is sharp. The strongest peak of energy loss can lie far higher. Over 8 eV ε₁ often grazes zero, so the plasmon can be many eV wide, and another zero could have counted. Its energy hasn't been tested against measurement."], "values": {"unscreened_plasma_energy_of_free_electrons_eV": 3.69, "least_unscreened_plasma_energy_over_polarisations_eV": 3.52, "polarisation_of_plasmon_and_onset": "along b", "lowest_plasmon_eV": 15.06, "interband_onset_eV": null, "reflectance_percent": {"450 nm": 46, "550 nm": 48, "633 nm": 49, "650 nm": 49}, "permittivity_at_633_nm": {"ε1": 11, "ε2": 20}, "dip_in_reflectance": {"wavelength_nm": 480, "reflectance_percent": 46}, "interband_ε2": {"0.5 eV": 23, "0.75 eV": 15, "1 eV": 16, "1.25 eV": 23, "1.5 eV": 26, "2 eV": 20, "3 eV": 20, "5 eV": 14}, "colour_CIELAB": {"L*": 75, "a*": 1, "b*": 2, "C*": 2}, "sunlight_absorbed_by_an_opaque_piece_percent": 49, "daylight_through_a_10_nm_film_percent": 22, "width_of_hyperbolic_range_eV": 0.0, "absorption_of_a_small_sphere_in_water_um2_per_um3": {"400 to 700 nm": 9.4, "700 to 1350 nm": 3.9}, "mean_interband_ε2_from_800_to_2500_nm": 20}, "structure": {"cell": {"a": 4.554, "b": 6.462, "c": 13.642}, "sites": [["Hf", "2a", 0, 0, 0], ["Hf", "4i", 0, 0, 0.339], ["Hf", "4j", 0.5, 0, 0.1683], ["Ru", "4h", 0, 0.2588, 0.5], ["Ru", "8l", 0, 0.246, 0.1693], ["In", "2d", 0.5, 0, 0.5]], "relaxed_in": "r²SCAN", "starting_structure": "a guess, made by putting other elements into another crystal's structure, and relaxing or resizing it with learned potentials"}, "ground_state": {"method": "r²SCAN", "program": "dft", "energy_above_hull_meV_per_atom": 0, "magnetic_order": "none"}, "notes_on_the_results": {"notes": ["The free electrons' plasma energy is 3.69 eV (3.6 along a, 4.0 along b and 3.5 along c). The plasmon is given for light polarised along b, where the crystal conducts best. That polarisation's ε₁ first rises through zero at 0.71 eV, but with an ε₂ of 13 that is too damped to count as a plasmon. The lowest zero that is sharp, or has little loss, is the plasmon at 15.06 eV.", "Up to 8 eV, the mean ε₂ of the transitions between bands has local peaks of 27 at 1.5 eV and 21 at 3.8 eV. For light polarised along b, the ε₂ of the transitions between bands is already over 1 at 0.3 eV, the lowest energy that is looked at, so no onset is given. A clear window, in which it stays under 1 just above the plasmon, is looked for only where the plasmon lies under 5 eV.", "The absorption of a small sphere of it in water has no strong, clear peak between 0.5 and 5 eV, but rises to 37 μm² per μm³ by 5 eV. The sphere's plasmon needs ε₁ near −3.5 and a small ε₂.", "From 4.30 eV to 4.66 eV, ε₁ is negative for one polarisation and positive for another, and that is the widest of several such stretches. But to count as hyperbolic it has to be larger in size than ε₂ in both, and no such range is 0.05 eV wide. Within that stretch it comes nearest at 4.40 eV, where ε is −1.1 + 19i along a, 0.97 + 17i along b and −0.59 + 19i along c."]}, "run_times": {"this_property": ["r²SCAN single point with independent-particle optics (12 atoms, 320 k-points, 160-point k-mesh for the optics, 235 bands, k·p interpolation between the k-points): 2.5 min on 4 vCPUs (AMD EPYC)."]}}